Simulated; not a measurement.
{"formula": "Hg2P2Se6", "space_group": "C2/c", "property": "point defect", "of": {"defect": "F on Se's site", "site": ["Se", "8f", 0.2142, 0.1096, 0.1583]}, "method": {"name": "r²SCAN+rVV10 supercell at one k-point, searched from several starting structures in PBEsol, corrected for its size, and set against HSE06's band edges", "program": "VASP 6.6.1, with our DFT code for the band edges and the permittivity, and pydefect 0.10.1 for the correction"}, "notes": ["Only the nearest neighbours are listed, so longer bonds may be left out.", "The remaining notes are on the crystal's structure and ground state.", "The gap in r²SCAN+rVV10 is typically 20 to 30% too narrow, by our tests."], "caution": "Some of these results are doubtful; see the notes after them.", "values": {"host_band_gap_eV": 1.9, "stable_charges": [1, -1], "transition_levels": [{"charges": "+1/-1", "above_valence_band_eV": 1.38, "below_conduction_band_eV": 0.52}], "formation_energy_with_fermi_level_at_valence_band_top_eV": {"+1": -0.06, "-1": 2.69}, "formation_energy_with_fermi_level_in_mid_gap_eV": 0.88, "growth_for_these_energies": {"favours_the_defect": "most", "chemical_potentials_from_elements_at_0_K_eV": {"F": -3.39, "Se": -0.22}, "in_equilibrium_with": ["elemental P", "solid HgSe from the Materials Project", "solid PF₅ from the Materials Project"]}}, "structure": {"cell": {"a": 6.572, "b": 11.445, "c": 13.691, "beta": 98.28}, "sites": [["Hg", "8f", 0.1765, 0.0918, 0.4393], ["P", "8f", 0.206, 0.2339, 0.9168], ["Se", "8f", 0.1188, 0.4186, 0.1227], ["Se", "8f", 0.1279, 0.1996, 0.6124], ["Se", "8f", 0.2142, 0.1096, 0.1583]], "relaxed_in": "r²SCAN+rVV10", "starting_structure": "a measured one from the Crystallography Open Database"}, "ground_state": {"method": "r²SCAN+rVV10", "program": "our DFT code", "energy_above_hull_meV_per_atom": 0, "magnetic_order": "none"}, "notes_on_the_results": {"notes": ["Charges from +1 to −1 were calculated, in a supercell of 60 atoms whose images lie 11.4 Å apart. There, at one mean-value k-point, away from Γ, VASP relaxed twelve defect structures with PBEsol, and then, with r²SCAN+rVV10, the best at each charge that the defect held. A relaxation stops, often at its first step in the second functional, once it is predicted to gain under 4 meV more in the first or 8 meV in the second, and that gain is counted. One that runs out of steps may have up to 50 meV left. The size correction (after Kumagai and Oba) uses a static permittivity taken as 7.7 to 17.9 by axis. In our DFT code's perturbation theory with r²SCAN a polar vibration is too near zero in frequency to fix the permittivity, and that vibration is taken as real and very soft. Of three sites it is on the one that is lowest at a charge of +1, by 0.02 and 0.07 eV in PBEsol. Its other charges were started only there, and on another site its levels may differ.", "Aligned by the mean electrostatic potential, HSE06's valence-band top lies 0.25 eV below r²SCAN+rVV10's, and its conduction-band bottom 0.24 eV above r²SCAN+rVV10's, whose gap is 1.40 eV with the supercell's settings. These values leave out spin–orbit coupling, which narrows the ground state's gap by 0.04 eV. Unless it is said below, a deep level stays put while those edges move, so its depth changes by that edge's shift.", "The level (+1/−1) takes more than one electron at once (negative U), and there the charge 0 lies 0.13 eV higher with its electron self-trapped (and its self-interaction taken out).", "At a charge of +1, it has 1 P at 1.59 Å, where Se had 1 P at 2.17 Å, and lies 0.8 Å off the site, and one Hg atom has moved 0.7 Å away from the defect's site. At a charge of −1, it has 1 P at 1.81 Å, where Se had 1 P at 2.17 Å, and lies 1.3 Å off the site, and one Hg atom has moved 0.8 Å away from the defect's site.", "The following capture's numbers are only for information, and aren't settled, since one of its two states is never stable. At a charge of 0 the defect can capture a hole from the valence-band top, which frees 1.51 eV. The atoms then move, by 9.7 amu^½ Å in mass-weighted distance, and give 0.65 eV to phonons, so the emission peaks at 0.86 eV. Of that relaxation, 0.10 eV is the correction for the cell's size, mostly for the ions' polarisation beyond it. The motion and its forces are only those within the cell. By the forces that set off that motion, the phonons' mean energy is 17 meV, and so the Huang–Rhys factor is 38. That makes the band 0.25 eV wide at half its height in the cold, and 0.44 eV at 300 K. The two states' parabolas cross 0.29 eV up, which is the classical barrier to capture without light. Any error in HSE06's gap passes into these energies. This capture is at the level (+1/0), 1.51 eV above the valence-band top and 0.38 eV below the conduction-band bottom. That isn't among the levels above, since the state at a charge of 0 misses being stable by 0.13 eV where it comes nearest. In that state the electron traps itself. 37% of its orbital is on one Hg, with 39% in all on three Se nearby. The Hg's 4 bonds to Se, of 2.55 to 2.98 Å, lengthen by between 0.08 and 0.43 Å. The Hg moves 0.58 Å relative to those neighbours.", "With the Fermi level at the valence-band top, the formation energy is 1.45 eV at a charge of 0. By these runs that charge is never stable.", "F₂ is taken as no richer than at 1000 K and 1 bar, and all else is at 0 K. With the Fermi level less than 0.06 eV above the valence-band top its energy is below zero, so it would form until it had pushed the Fermi level back."], "on_the_method": {"known_error": "Twenty donors' levels were 0.15 eV from measured ones on average, but the seven deeper than 0.1 eV were 0.4 off and the worst 1.4; formation energies were 0.5 eV off for Schottky and Frenkel pairs, nearly all in halides, and a like calculation of neutral oxygen vacancies was 0.8 eV off."}}, "run_times": {"this_property": ["Our DFT code, r²SCAN single point (20 atoms, 24 k-points): 17 s on 4 vCPUs (AMD EPYC).", "Our DFT code, r²SCAN single point (20 atoms, 105 k-points): 13 s on 16 vCPUs (AMD EPYC).", "Our DFT code, r²SCAN single point with band energies, 3 runs (20 atoms): from 7 s (45 k-points, bands at 4 k-points) to 27 s (24 k-points, bands at 67 k-points) on 16 vCPUs, summing to 53 s.", "Our DFT code, r²SCAN single point with band energies, 2 runs (20 atoms, 24 k-points): 19 s (bands at 5 k-points) and 24 s (bands at 8 k-points) on 4 vCPUs (AMD EPYC).", "Our DFT code, HSE06 single point with band energies (20 atoms, 30 k-points, bands at 4 k-points): 3.0 min on 32 vCPUs (Intel Xeon).", "Our DFT code, r²SCAN DFPT Γ-point phonons, permittivity and Born charges with their ground state (20 atoms, 50 k-points, further k-points of its own for the field's response): 1.8 min on 16 vCPUs (AMD EPYC).", "pydefect, finite-size charge corrections, 28 runs: 2 to 5 s each on 4 vCPUs, summing to 85 s.", "Its runs, timed or not, include those on the perfect crystal, and any on an element, but not those behind its hull of competing phases."]}}